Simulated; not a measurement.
{"formula": "RhTe6I3", "space_group": "R-3c", "property": "dielectric response", "method": {"name": "r²SCAN perturbation theory for the field, and r²SCAN+rVV10 finite displacements for the vibrations, at 0 K", "program": "dft"}, "notes": ["In our tests on crystals that have gaps under 1.5 eV and no Pb or Bi, the electronic permittivity was up to 40% off.", "The indices and the reflectance, at normal incidence, hold well below the gap and above the vibrations, and the polarisability is by Clausius and Mossotti's relation. A single permittivity is a mean over directions, and the single index and the reflectance follow from the mean electronic permittivity. The principal indices are listed lowest first, and the birefringence is their spread.", "Tensors have x along a and y in the plane of a and b, and a Born tensor is that of the atom at its site's listed position, with a row for each direction of the field.", "The listed frequencies are harmonic, at Γ and transverse, with each degenerate set given once. Stability away from Γ wasn't calculated.", "The values leave out spin–orbit coupling.", "The remaining notes are on the crystal's structure and ground state.", "Without spin–orbit coupling, a narrow gap in r²SCAN+rVV10 of a compound of Sb, Te, Hg or Tl can be too wide as well as too narrow.", "With spin–orbit coupling a gap in r²SCAN+rVV10 is usually too narrow, so it needn't be nearer the real one than the gap without."], "caution": "Some of these results are doubtful; see the notes after them.", "values": {"static_permittivity": 23.6, "electronic_permittivity": 12.3, "ionic_permittivity": 11.3, "refractive_index": 3.51, "principal_refractive_indices": [3.165, 3.165, 4.118], "birefringence": 0.954, "reflectance_below_the_gap": 0.31, "electronic_polarisability_Å3_per_formula_unit": 64.8, "static_permittivity_tensor": [[14.5, 0, 0], [0, 14.5, 0], [0, 0, 42.0]], "electronic_permittivity_tensor": [[10.0, 0, 0], [0, 10.0, 0], [0, 0, 17.0]], "born_charges_e": [{"site": "Rh", "mean": -0.64, "tensor": [[-0.29, 0, 0], [0, -0.29, 0], [0, 0, -1.33]]}, {"site": "Te", "mean": 1.2, "tensor": [[1.03, 1.45, 1.96], [1.66, 1.07, 1.0], [3.92, 1.77, 1.51]]}, {"site": "I", "mean": -2.2, "tensor": [[-3.18, 0, 0], [0, -0.83, -0.54], [0, -1.91, -2.58]]}], "infrared_active_frequencies_cm-1": [23, 26, 56, 69, 88, 103, 109, 112, 117, 123, 148, 158, 200, 201], "permittivity_that_each_adds": [0.34, 0.19, 0.04, 6.32, 0.89, 0.03, 0.07, 0.65, 0.19, 1.73, 0.01, 0.76, 0.05, 0.05], "other_optical_frequencies_cm-1": [21, 33, 38, 56, 61, 68, 77, 81, 87, 89, 100, 107, 113, 115, 116, 138, 139, 140, 153, 156, 166, 167, 191, 202], "highest_polar_longitudinal_frequency_cm-1": 202}, "structure": {"cell": {"a": 15.436, "c": 9.989}, "sites": [["Rh", "6a", 0, 0, 0.25], ["Te", "36f", 0.0679, 0.1635, 0.095], ["I", "18e", 0.7319, 0, 0.25]], "relaxed_in": "r²SCAN+rVV10", "starting_structure": "a calculated one from the Materials Project"}, "ground_state": {"method": "r²SCAN+rVV10", "program": "dft", "energy_above_hull_meV_per_atom": 0, "magnetic_order": "none"}, "notes_on_the_results": {"notes": ["The least direct gap is only 1.11 eV in r²SCAN+rVV10, whose gaps are usually too narrow, so the electronic permittivity and the figures that grow with it may be too large. In our tests r²SCAN's ε∞ was 7% above measurement in GaAs, but 29% in Cu₂O, whose band edge has d states.", "Of the 11.3 that the ions add to the mean permittivity, 6.32 comes from the vibration at 69 cm⁻¹ (kinetic energy 71% I and 26% Te) and 1.73 from that at 123 cm⁻¹ (92% Te). The lowest vibration that adds 0.1 or more is at 23 cm⁻¹ (85% I and 14% Te), and adds 0.34. The polar vibrations' mean frequency, weighted by what each adds and taken over inverse squares, is 66 cm⁻¹.", "The lowest optical vibration's kinetic energy is 64% I and 36% Te, and the highest one's 81% Rh and 19% Te.", "The structure's symmetry forbids piezoelectricity.", "The remaining notes are on the crystal's structure and ground state.", "The ground state's band edges weren't searched for again with spin–orbit coupling, so its gap with that may be too wide."], "on_the_method": {"known_error": "In our tests against measurements, in r²SCAN, electronic permittivities over 5, in transition metals' compounds, were typically 16% too high (12 crystals), and static ones from 20 to 40 were 16% off (20, mostly measured at room temperature)."}}, "run_times": {"this_property": ["r²SCAN+rVV10 finite-difference Γ-point phonons with their ground state (20 atoms, 32 k-points): 3.0 min on 16 vCPUs (Intel Xeon).", "r²SCAN DFPT permittivity and Born charges with their ground state (20 atoms, 32 k-points, 250-point k-mesh for the density and further k-points of its own for the field's response): 9.3 min on 16 vCPUs (Intel Xeon).", "Together these used 3.3 vCPU-hours."]}}